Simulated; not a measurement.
{"formula": "C11H20N2O4", "space_group": "P-1", "property": "Bader charges", "method": {"name": "r²SCAN+rVV10, with Bader's analysis of the density", "program": "our DFT code", "known_error": "In our tests on over 100 crystals, our DFT code's and VASP's mean charges of an element differed by 0.01 e in the median, and by about 0.3 e at most, in perchlorates, where our DFT code's match a calculation with all the electrons."}, "notes": ["Sites are numbered by element in the order of the structure's list, and are given only where an element's atoms differ by 0.05 e or more.", "A Bader charge is not an oxidation state: in a salt it's usually smaller, and in an alloy it also counts how the atoms share the space.", "Our own script averages the atoms' charges, and gives any maximum of the density on a bond between two like atoms of a non-metal or metalloid to those atoms.", "The remaining notes are on the crystal's structure and ground state.", "In a crystal of molecules, the gap in r²SCAN+rVV10 was typically 35 to 45% narrower than by G₀W₀ in our tests."], "structure": {"cell": {"a": 6.747, "b": 7.396, "c": 12.007, "alpha": 100.71, "beta": 104.65, "gamma": 105.07}, "sites": [["C", "2i", 0.0041, 0.4233, 0.1855], ["C", "2i", 0.2081, 0.2274, 0.132], ["C", "2i", 0.2081, 0.2466, 0.4683], ["C", "2i", 0.2998, 0.7634, 0.1685], ["C", "2i", 0.2982, 0.2661, 0.6785], ["C", "2i", 0.3229, 0.5539, 0.6081], ["C", "2i", 0.3382, 0.5663, 0.1455], ["C", "2i", 0.353, 0.0758, 0.6682], ["C", "2i", 0.3739, 0.0972, 0.8675], ["C", "2i", 0.403, 0.8857, 0.299], ["C", "2i", 0.4145, 0.3879, 0.8097], ["H", "2i", 0.0083, 0.5608, 0.2391], ["H", "2i", 0.0733, 0.693, 0.7801], ["H", "2i", 0.0377, 0.2278, 0.461], ["H", "2i", 0.0955, 0.6018, 0.9078], ["H", "2i", 0.106, 0.1863, 0.0376], ["H", "2i", 0.1287, 0.7493, 0.1352], ["H", "2i", 0.136, 0.1218, 0.1751], ["H", "2i", 0.1228, 0.2296, 0.6657], ["H", "2i", 0.1577, 0.544, 0.6089], ["H", "2i", 0.2272, 0.1038, 0.4466], ["H", "2i", 0.2481, 0.3224, 0.403], ["H", "2i", 0.2726, 0.9749, 0.5796], ["H", "2i", 0.2888, 0.5102, 0.0475], ["H", "2i", 0.3091, 0.0188, 0.9256], ["H", "2i", 0.3512, 0.6159, 0.5359], ["H", "2i", 0.3664, 0.2164, 0.1329], ["H", "2i", 0.3889, 0.6985, 0.3911], ["H", "2i", 0.3727, 0.0248, 0.3053], ["H", "2i", 0.3708, 0.5194, 0.8286], ["H", "2i", 0.4379, 0.6518, 0.6917], ["O", "2i", 0.2738, 0.9799, 0.7497], ["O", "2i", 0.3178, 0.7977, 0.3791], ["O", "2i", 0.3269, 0.2722, 0.8815], ["O", "2i", 0.4022, 0.8701, 0.0971], ["N", "2i", 0.2232, 0.4214, 0.1952], ["N", "2i", 0.3516, 0.3627, 0.5883]], "relaxed_in": "r²SCAN+rVV10", "starting_structure": "a measured one from the Crystallography Open Database"}, "values": {"mean_charges_e": {"C": 0.49, "H": 0.06, "O": -1.13, "N": -1.07}, "charges_of_unlike_sites_e": {"C1": 0.31, "C2": 0.33, "C3": 0.29, "C4": 0.44, "C5": 0.33, "C6": 0.32, "C7": 0.35, "C8": 0.46, "C9": 1.56, "C10": 0.56, "C11": 0.45, "H1": 0.04, "H2": 0.05, "H3": 0.01, "H4": -0.01, "H5": 0.0, "H6": 0.05, "H7": 0.02, "H8": 0.03, "H9": 0.01, "H10": 0.04, "H11": 0.05, "H12": 0.06, "H13": 0.03, "H14": 0.1, "H15": 0.03, "H16": 0.02, "H17": 0.6, "H18": 0.03, "H19": 0.05, "H20": 0.03, "O1": -1.12, "O2": -1.18, "O3": -1.11, "O4": -1.11}, "mean_basin_volumes_Å3": {"C": 6.8, "H": 5.8, "O": 14.3, "N": 10.0}}, "ground_state": {"method": "r²SCAN+rVV10", "program": "our DFT code", "energy_above_hull_meV_per_atom": 211, "magnetic_order": "none"}, "notes_on_the_results": {"notes": ["The remaining notes are on the crystal's structure and ground state.", "Its volume ends 6% smaller than in the measured structure from which it began. The calculation leaves out thermal and zero-point expansion."]}, "run_times": {"this_property": ["Our DFT code, r²SCAN+rVV10 single point with Bader charges (74 atoms, 90 k-points): 42 s on 16 vCPUs (AMD EPYC)."]}}